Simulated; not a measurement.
{"formula": "Sc2Se3", "space_group": "Fddd", "property": "point defect", "of": {"defect": "Zr on Sc's site", "site": ["Sc", "16g", 0.125, 0.125, 0.042]}, "method": {"name": "r²SCAN supercell at one k-point, searched from several starting structures in PBEsol, corrected for its size, and set against HSE06's band edges", "program": "VASP 6.6.1, with our DFT code for the band edges and the permittivity, and pydefect 0.10.1 for the correction", "known_error": "Twenty donors' levels were 0.15 eV from measured ones on average, but the seven deeper than 0.1 eV were 0.4 off and the worst 1.4; formation energies were 0.5 eV off for Schottky and Frenkel pairs, nearly all in halides, and a like calculation of neutral oxygen vacancies was 0.8 eV off."}, "notes": ["Only the nearest neighbours are listed, so longer bonds may be left out."], "caution": "Some of these results are doubtful; see the notes after them.", "structure": {"origin_choice": 2, "cell": {"a": 7.724, "b": 10.88, "c": 23.077}, "sites": [["Sc", "16g", 0.125, 0.125, 0.042], ["Sc", "16g", 0.125, 0.125, 0.3762], ["Se", "16e", 0.3704, 0.125, 0.125], ["Se", "32h", 0.1198, 0.3722, 0.2066]], "relaxed_in": "r²SCAN", "starting_structure": "a calculated one from the Materials Project"}, "values": {"host_band_gap_eV": 1.46, "stable_charges": [1, 0], "further_charges_may_be_stable": true, "transition_levels": [{"charges": "+1/0", "above_valence_band_eV": 1.44, "below_conduction_band_eV": 0.02, "kind": "shallow donor"}], "formation_energy_with_fermi_level_at_valence_band_top_eV": {"+1": -1.09, "0": 0.35}, "formation_energy_with_fermi_level_in_mid_gap_eV": -0.36, "growth_for_these_energies": {"favours_the_defect": "most", "chemical_potentials_from_elements_at_0_K_eV": {"Zr": -1.37, "Sc": -2.32}, "in_equilibrium_with": ["solid Zr₂Se₃ (structure by analogy)"]}}, "ground_state": {"method": "r²SCAN", "program": "our DFT code", "energy_above_hull_meV_per_atom": 0, "magnetic_order": "none"}, "notes_on_the_results": {"notes": ["Charges from +1 to −1 were calculated, in a supercell of 60 atoms whose images lie 10.9 Å apart. There, at one mean-value k-point, away from Γ, VASP relaxed ten defect structures with PBEsol, and then, with r²SCAN, the best at each charge that the defect held. A relaxation stops, often at its first step in the second functional, once it is predicted to gain under 4 meV more in the first or 8 meV in the second, and that gain is counted. One that runs out of steps may have up to 50 meV left. The size correction (after Kumagai and Oba) uses a static permittivity of 21 to 22 by axis. Of two sites it is on the one that is lowest at a charge of +1, by 0.04 eV in PBEsol. Its other charges were started only there, and on another site its levels may differ.", "Aligned by the mean electrostatic potential, HSE06's valence-band top lies 0.20 eV below r²SCAN's, and its conduction-band bottom 0.27 eV above r²SCAN's, whose gap is 0.99 eV with the supercell's settings. Unless it is said below, a deep level stays put while those edges move, so its depth changes by that edge's shift.", "The level (+1/0) is shallow: no deeper state of its electron was found by a search that began in PBEsol, and a hydrogen-like model with a calculated band mass of 0.52 free-electron masses binds it by roughly 0.016 eV.", "At a charge of +1, it has 6 Se at 2.69 Å, where Sc had 6 Se at 2.69 to 2.73 Å.", "Where Zr has a partly filled d or f shell, its levels are less sure, since r²SCAN misplaces such a shell. At a charge of −1 the extra electrons spread widely from each of the search's usual starting structures that settled in PBEsol, whose conduction band lies too low. So four distorted starting structures were relaxed again at a k-point where that band lies 0.21 eV higher. None gave a settled structure with those electrons localised in the gap. A DX centre isn't ruled out.", "With the Fermi level at the valence-band top, the formation energy is 2.18 eV at a charge of −1. By these runs that charge is never stable, and in a larger cell the defect may not keep it.", "With the Fermi level less than 1.09 eV above the valence-band top its energy is below zero, so it would form until it had pushed the Fermi level back.", "The remaining notes are on the crystal's structure and ground state.", "At its size, the gap in r²SCAN is typically 20 to 40% too narrow, by our tests, and can be under half the real one."]}, "run_times": {"this_property": ["Our DFT code, r²SCAN single point (20 atoms, 25 k-points): 17 s on 4 vCPUs (Intel Xeon Platinum 8488C).", "Our DFT code, HSE06 single point (20 atoms, 32 k-points): 48 min on 32 vCPUs (AMD EPYC).", "Our DFT code, r²SCAN single point with band energies (20 atoms, 63 k-points, bands at 4 k-points): 27 s on 4 vCPUs (AMD EPYC).", "Our DFT code, r²SCAN DFPT Γ-point phonons, permittivity and Born charges with their ground state (20 atoms, 48 k-points, further k-points of its own for the field's response): 8 s on one H100 GPU.", "pydefect, finite-size charge corrections, 10 runs: 2 to 4 s each on 4 vCPUs, summing to 27 s.", "Its runs, timed or not, include those on the perfect crystal, and any on an element, but not those behind its hull of competing phases."]}}